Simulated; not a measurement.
{"formula": "Hf3NiCu2Al3", "space_group": "P-62m", "property": "plasma frequency and Fermi velocity", "method": {"name": "r²SCAN", "program": "The DFT code and BoltzTraP2 26.3.1", "known_error": "In our tests on 28 metals, its plasma frequencies missed the measured ones by 13% in the median and were mostly too high, most of all in the magnets Fe and FeSn, at 1.7 and 2.6 times the measured."}, "notes": ["BoltzTraP2 interpolated the bands from 288 irreducible k-points. The sums over the Fermi surface are at 300 K, without spin–orbit coupling. The plasma frequency is Drude's, unscreened. All electrons are taken to have one mean free path λ, which isn't calculated. Correlations that make electrons heavier are left out."], "values": {"plasma_frequency_eV": 2.72, "rms_fermi_velocity_1e5_m_per_s": 3.37, "resistivity_times_mean_free_path_1e-16_ohm_m2": 24.3, "lowest_plasma_frequency_eV": 1.77, "highest_plasma_frequency_eV": 4.0, "resistivity_times_mean_free_path_along_best_axis_1e-16_ohm_m2": 12.1, "resistivity_times_mean_free_path_along_worst_axis_1e-16_ohm_m2": 49.2}, "structure": {"cell": {"a": 6.448, "c": 3.953}, "sites": [["Hf", "3f", 0.4128, 0, 0], ["Ni", "1a", 0, 0, 0], ["Cu", "2d", "1/3", "2/3", 0.5], ["Al", "3g", 0.7567, 0, 0.5]], "relaxed_in": "r²SCAN", "starting_structure": "a calculated one from the Open Quantum Materials Database"}, "ground_state": {"method": "r²SCAN", "program": "dft", "energy_above_hull_meV_per_atom": 0, "magnetic_order": "none"}, "notes_on_the_results": {"notes": ["The plasma frequency is 1.77 eV in the ab plane and 4.00 along c, with a root mean square of 2.72. On their own k-mesh, these sums have 0.40 states per eV and atom at the Fermi level.", "The resistivity times λ is 49.2 × 10⁻¹⁶ Ω m² in the ab plane and 12.1 along c, with a harmonic mean of 24.3."]}, "run_times": {"this_property": ["r²SCAN single point with band energies, 2 runs (9 atoms, 360 k-points): 22 s (bands at 56 k-points) and 29 s (bands at 126 k-points) on 4 vCPUs (AMD EPYC).", "r²SCAN single point with band energies, 3 runs (9 atoms, 360 k-points): from 15 s (bands at 288 k-points) to 23 s (bands at 320 k-points) on 16 vCPUs (AMD EPYC), summing to 59 s.", "BoltzTraP2, band interpolation and Boltzmann transport, 3 runs (9 atoms, 7 bands): from 2 s (56 irreducible k-points) to 5 s (288 irreducible k-points) on 4 vCPUs (AMD EPYC), summing to 10 s.", "Together these used 20 vCPU-minutes."]}}